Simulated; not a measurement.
{"formula": "RhPd2Pt6", "space_group": "C2/m", "property": "plasma frequency and Fermi velocity", "method": {"name": "r²SCAN", "program": "The DFT code and BoltzTraP2 26.3.1", "known_error": "In our tests on 28 metals, its plasma frequencies missed the measured ones by 13% in the median and were mostly too high, most of all in the magnets Fe and FeSn, at 1.7 and 2.6 times the measured."}, "notes": ["These are the figures of the magnetic order that is given, and can change much with that order.", "The remaining notes are on the crystal's structure and ground state.", "The magnetic orders were compared without spin–orbit coupling, which is strong on Rh, and can change which is lowest.", "r²SCAN can give a metal moments that are too large, or that the real one lacks, and can choose the wrong order."], "caution": "Some of these results are doubtful; see the notes after them.", "structure": {"cell": {"a": 14.381, "b": 2.769, "c": 8.328, "beta": 124.9}, "sites": [["Rh", "2a", 0, 0, 0], ["Pd", "4i", 0.3346, 0, 1], ["Pt", "4i", 0.0012, 0, 0.6705], ["Pt", "4i", 0.3329, 0, 0.3323], ["Pt", "4i", 0.3358, 0, 0.6722]], "relaxed_in": "r²SCAN", "starting_structure": "a calculated one from the Alexandria database"}, "values": {"plasma_frequency_eV": null, "rms_fermi_velocity_1e5_m_per_s": null, "resistivity_times_mean_free_path_1e-16_ohm_m2": null, "spin_polarisation_of_current_percent": null}, "ground_state": {"method": "r²SCAN", "program": "dft", "energy_above_hull_meV_per_atom": 21, "magnetic_order": "ferromagnetic"}, "notes_on_the_results": {"notes": ["The sums over the Fermi surface are at 300 K, without spin–orbit coupling. The plasma frequency is Drude's, unscreened. All electrons are taken to have one mean free path λ, which isn't calculated. Correlations that make electrons heavier are left out. The figures below failed a check, so they are only a guide, and aren't given as values.", "The plasma frequency is 7.03 eV along b, 6.57 at 2° from a and 6.29 at 2° from the normal to the ab plane, with a root mean square of 6.64. The root-mean-square velocity is 4.33 × 10⁵ m/s.", "The resistivity times λ is 5.05 × 10⁻¹⁶ Ω m² along b, 6.08 at 5° from a and 6.49 at 5° from the normal to the ab plane, with a harmonic mean of 5.81.", "The mean plasma frequency is 4.98 eV for the majority spin and 4.39 eV for the minority spin, which add in squares. In these sums the two spins have 0.53 and 0.83 states per eV and atom, with root-mean-square velocities of 5.18 and 3.67 × 10⁵ m/s. With one relaxation time, the current's spin polarisation is 13%, in favour of the majority spin.", "These figures fail our check of the slopes at some points, where the interpolated ones are about 7% too shallow."]}, "run_times": {"this_property": ["r²SCAN single point with band energies, 40 runs (9 atoms, 1,200 k-points, spin-polarised): from 41 s (bands at 157 k-points) to 71 s (bands at 396 k-points) on 16 vCPUs (AMD EPYC), summing to 36 min.", "BoltzTraP2, band interpolation and Boltzmann transport, 4 runs (9 atoms): from 82 s (34 bands, 157 irreducible k-points) to 2.3 min (35 bands, 3,162 irreducible k-points) on 4 vCPUs (Intel Xeon), summing to 7.1 min.", "BoltzTraP2, band interpolation and Boltzmann transport (9 atoms, 35 bands, 9,275 irreducible k-points): 5.3 min on 32 vCPUs (AMD EPYC).", "Together these used 13 vCPU-hours."]}}